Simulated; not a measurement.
{"formula": "Cd5ZnBr12", "space_group": "C2/m", "property": "refractive index and optical absorption", "method": {"name": "r²SCAN+rVV10 by independent particles, moved to HSE06's gap, without excitons, local fields, phonons or spin–orbit coupling", "program": "dft", "known_error": "In our tests on 54 crystals with direct gaps over 1.2 eV, it missed the refractive index measured below the gap by 3% on average, while Abbe numbers were about a quarter too high, and absorption near the edge was often only half the measured."}, "notes": ["Local fields would lower the index and the absorption most for light polarised perpendicular to its layers. In our tests on four layered semiconductors, that index less the one within the layers was 0.2 to 0.6 too high, so a large birefringence may be half the real one, and a small one many times too small or of the wrong sign.", "The onsets rest on HSE06's gap, which is too narrow in such halides, and leave out excitons, which lower a real edge and so take back part of that error. In our tests on five, that gap lay from 1.5 eV under the measured edge of absorption to 0.3 above it.", "The remaining notes are on the crystal's structure and ground state.", "The gap of a halide in r²SCAN+rVV10 is typically 25 to 35% too narrow, by our tests."], "caution": "Some of these results are doubtful; see the notes after them.", "values": {"refractive_index_at_long_wavelengths": 2.0, "electronic_permittivity": 4.02, "refractive_index_at_589_nm": 2.06, "refractive_index_at_589_nm_by_polarisation": {"perpendicular to the ab plane": 2.03, "along b": 2.07, "along a": 2.07}, "birefringence_at_long_wavelengths": 0.034, "birefringence_at_589_nm": 0.036, "abbe_number": 26, "onset_of_direct_absorption_at_1_per_μm_eV": 4.3, "onset_above_band_gap_eV": 0.2, "onset_of_direct_absorption_at_10_per_μm_eV": 4.97, "direct_absorption_at_589_nm_per_μm": 0, "efficiency_of_an_ideal_solar_cell_0.5_μm_thick_by_direct_absorption_percent": 0.0}, "structure": {"cell": {"a": 6.823, "b": 11.818, "c": 12.752, "beta": 100.27}, "sites": [["Cd", "2a", 0, 0, 0], ["Cd", "4g", 0, 0.3329, 0], ["Cd", "4h", 0, 0.1667, 0.5], ["Zn", "2d", 0, 0.5, 0.5], ["Br", "4i", 0.2235, 0, 0.6208], ["Br", "4i", 0.3749, 0, 0.1256], ["Br", "8j", 0.1986, 0.3416, 0.6207], ["Br", "8j", 0.1243, 0.1668, 0.8731]], "relaxed_in": "r²SCAN+rVV10", "starting_structure": "a calculated one from the Alexandria database"}, "ground_state": {"method": "r²SCAN+rVV10", "program": "dft", "energy_above_hull_meV_per_atom": 11, "magnetic_order": "none"}, "notes_on_the_results": {"notes": ["Every transition is moved up by 0.63 eV, which makes the least direct gap 4.11 eV, as in HSE06. That is also its band gap, to within 0.02 eV. The calculated cell is nearly 3 copies of a smaller one, whose bands it folds together, so the least direct gap here may be an indirect gap of that smaller cell.", "The transition across r²SCAN+rVV10's least direct gap, at Γ in this cell's folded zone, is forbidden or nearly so: its Kane energy 2|p|²/m is under 0.01 eV. The first transition at that point whose mean Kane energy is 1 eV or more lies 0.15 eV higher.", "Some polarisation reaches 1 per μm at 4.26 eV, and at 4.49 eV all of them do, a spread of 0.23 eV. The first polarisation lies perpendicular to the ab plane and the last along a, 89° apart.", "Up to 11 eV, the mean ε₂, smoothed by 0.1 eV, has peaks of 6.1 at 6.5 eV, 7.7 at 7.9 eV and 5.8 at 9.9 eV.", "Spin–orbit coupling, which is left out, narrows the band gap by 0.16 eV, and may move the onsets by as much."]}, "run_times": {"this_property": ["HSE06 single point with band energies (18 atoms, 12 k-points, bands at 7 k-points): 22 s on 16 vCPUs (AMD EPYC).", "r²SCAN+rVV10 single point with independent-particle optics (18 atoms, 40 k-points, 20-point k-mesh for the optics, 188 bands, k·p interpolation between the k-points): 30 s on 16 vCPUs (AMD EPYC).", "r²SCAN+rVV10 single point with independent-particle optics (18 atoms, 40 k-points, 1 k-point for the optics, 39 empty bands): 11 s on 16 vCPUs (AMD EPYC).", "Together these used 17 vCPU-minutes."]}}